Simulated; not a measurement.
{"material": "amorphous Y₀.₆Al₀.₄O₁.₅ on InGaAs₂", "family": "amorphous insulators on silicon, germanium and other cubic channels", "design": {"channel": "InGaAs2", "host": "Y", "guest": "Al", "share": 0.4, "nitrogen": 0}, "what": "one periodic stack of amorphous Y₀.₆Al₀.₄O₁.₅ and InGaAs₂(001), with two interfaces", "formula": "Al24Ga24In24Y36As40O102", "method": "A stack is periodic, with two abrupt interfaces on InGaAs₂(001), and has no native oxide, interlayer, hydrogen or fixed charge. Both of the channel's faces end in Ga and In. The insulator has just enough extra anions to take the electrons of the faces' cut bonds. The channel is an unstrained, ordered cell of eight atoms, and not a random alloy. The insulator was melted and quenched between the faces by the learned potential PET-MAD, with every mass set to 25 u, under restraints that keep the channel whole, its back bonds free of anions, the anions apart and the film unpolarised. Then r²SCAN relaxed it for up to about eight steps at one k-point, with the channel's inner planes held, and lined up the two sides by the potentials at their atoms. The insulator's edges are medians over 6 cells of the glass alone, which PET-MAD quenched and r²SCAN relaxed. They are from PBE0 with 1/ε∞ of exact exchange, in one snapshot of PET-MAD's zero-point and 300 K vibrations. The channel's edges are HSE06's at r²SCAN's lattice, with the valence edge raised as spin–orbit coupling raises r²SCAN's. The code is our DFT code, but for the channel's lattice and spin–orbit shift and the glass's ε∞, which are VASP's.", "check_against_measurements": {"summary": "This method failed its check, against internal photoemission from one group on 12 channels and photoemission from seven groups on silicon. Between channels, a change in the insulator's conduction edge over the channel's valence edge was 0.68 eV off (root mean square), where 0.5 was allowed and predicting no change gives 0.70. A change of insulator was 0.69 eV off for electrons, against 0.64, and 0.87 for holes, against 0.92. Without silica, both were about twice as far off as predicting no change. Against internal photoemission, the conduction edges of insulators other than silica lay 0.5 eV too low on silicon, on average, and 0.5 eV too high on germanium. Barriers for holes were 0.7 eV too high on average, and Al₂O₃'s and HfO₂'s on silicon 0.9 to 2.3 eV too high. Nine of the alloy channels weren't compared, SiGe among them. The channel's gap, which the barrier for electrons subtracts, is unchecked, as are the density, the permittivity and the bonds.", "properties": {}}, "caveats": ["The potential feels no long-range field, and it sets where the ions near the interface end up, and so the interface's dipole. Melting eight pairs again in r²SCAN moved their mean barriers by up to 0.7 eV, and the standard errors leave that out.", "A stack has a gap if r²SCAN gives it over 0.3 eV at its one k-point. The others are averaged in, and the mean is unsound if they are the majority.", "By our own rule, a cell is partly crystallised if its cations' strongest Bragg peak is over half a perfect crystal's. Glassy ones have 0.15 to 0.4 of it, and some lie between.", "The hybrid's gaps of these glasses can miss those of real films by about 2 eV either way. Silica's is 9.9 eV against a measured 8.9 (Afanas'ev and Stesmans, 2000)."], "this_stack": {"electron_barrier_ev": 3.203, "hole_barrier_ev": 2.481, "r2scan_gap_at_one_k_point_ev": 1.4}, "mean_of_all_stacks": {"electron_barrier_ev": 2.941, "hole_barrier_ev": 2.744, "percent_with_a_gap": 100.0}, "partly_crystallised": false, "strongest_bragg_peak_of_the_cations": 0.182, "mean_atom_of_the_channel_faces": {"bonds_to_insulator_anions": 2.062, "bonds_to_insulator_cations": 0.125, "bonds_along_the_face": 0.0, "share_with_under_four_bonds": 0.062}, "largest_force_left_ev_angstrom": 0.119, "quench_ps": 13.8, "structure_from_learned_potential": {"lattice_angstrom": [[11.782, 0.0, 0.0], [0.0, 11.782, 0.0], [0.0, 0.0, 32.833]], "sites_fractional": [["Ga", 0.0177, 0.9983, 0.4489], ["In", 0.2366, 0.2846, 0.4421], ["Ga", 0.9834, 0.5087, 0.4382], ["In", 0.2155, 0.7064, 0.4463], ["Ga", 0.4964, 0.032, 0.4554], ["In", 0.8127, 0.2691, 0.4627], ["Ga", 0.4924, 0.4881, 0.4476], ["In", 0.7821, 0.7891, 0.4614], ["As", 0.101, 0.3875, 0.3947], ["As", 0.3728, 0.1333, 0.4055], ["As", 0.1221, 0.8694, 0.4038], ["As", 0.3872, 0.6252, 0.4047], ["As", 0.6324, 0.3656, 0.4112], ["As", 0.897, 0.1296, 0.4066], ["As", 0.6184, 0.89, 0.4154], ["As", 0.8662, 0.6464, 0.4033], ["Ga", 0.9972, 0.2462, 0.3562], ["In", 0.2526, 0.0015, 0.3589], ["Ga", 0.997, 0.7518, 0.3585], ["In", 0.2552, 0.5055, 0.3563], ["Ga", 0.505, 0.2536, 0.3623], ["In", 0.7511, 0.0044, 0.3623], ["Ga", 0.505, 0.7572, 0.3618], ["In", 0.7437, 0.4978, 0.3608], ["As", 0.1151, 0.125, 0.314], ["As", 0.385, 0.375, 0.314], ["As", 0.1151, 0.625, 0.314], ["As", 0.385, 0.875, 0.314], ["As", 0.6151, 0.125, 0.314], ["As", 0.885, 0.375, 0.314], ["As", 0.6151, 0.625, 0.314], ["As", 0.885, 0.875, 0.314], ["Ga", 0.0, 0.0, 0.2691], ["In", 0.25, 0.25, 0.2691], ["Ga", 0.0, 0.5, 0.2691], ["In", 0.25, 0.75, 0.2691], ["Ga", 0.5, 0.0, 0.2691], ["In", 0.75, 0.25, 0.2691], ["Ga", 0.5, 0.5, 0.2691], ["In", 0.75, 0.75, 0.2691], ["As", 0.1151, 0.375, 0.2243], ["As", 0.385, 0.125, 0.2243], ["As", 0.1151, 0.875, 0.2243], ["As", 0.385, 0.625, 0.2243], ["As", 0.6151, 0.375, 0.2243], ["As", 0.885, 0.125, 0.2243], ["As", 0.6151, 0.875, 0.2243], ["As", 0.885, 0.625, 0.2243], ["Ga", 0.0, 0.25, 0.1794], ["In", 0.25, 0.0, 0.1794], ["Ga", 0.0, 0.75, 0.1794], ["In", 0.25, 0.5, 0.1794], ["Ga", 0.5, 0.25, 0.1794], ["In", 0.75, 0.0, 0.1794], ["Ga", 0.5, 0.75, 0.1794], ["In", 0.75, 0.5, 0.1794], ["As", 0.1151, 0.125, 0.1346], ["As", 0.385, 0.375, 0.1346], ["As", 0.1151, 0.625, 0.1346], ["As", 0.385, 0.875, 0.1346], ["As", 0.6151, 0.125, 0.1346], ["As", 0.885, 0.375, 0.1346], ["As", 0.6151, 0.625, 0.1346], ["As", 0.885, 0.875, 0.1346], ["Ga", 0.0023, 0.9945, 0.0904], ["In", 0.249, 0.2556, 0.0875], ["Ga", 0.0011, 0.4964, 0.0867], ["In", 0.2493, 0.7492, 0.0904], ["Ga", 0.5036, 0.9985, 0.0905], ["In", 0.7514, 0.2528, 0.0878], ["Ga", 0.5045, 0.4984, 0.0888], ["In", 0.7506, 0.75, 0.086], ["As", 0.1092, 0.367, 0.0378], ["As", 0.4055, 0.1358, 0.0481], ["As", 0.1204, 0.8765, 0.0446], ["As", 0.3813, 0.6257, 0.0439], ["As", 0.6322, 0.3937, 0.0417], ["As", 0.8895, 0.1126, 0.0423], ["As", 0.6048, 0.8727, 0.0392], ["As", 0.8972, 0.6344, 0.0392], ["Ga", 0.0442, 0.1774, 0.9954], ["In", 0.2712, 0.005, 0.0091], ["Ga", 0.0277, 0.7498, 0.993], ["In", 0.2341, 0.5217, 0.9985], ["Ga", 0.5311, 0.2516, 0.0018], ["In", 0.7265, 0.0165, 0.9973], ["Ga", 0.4549, 0.7715, 0.9962], ["In", 0.7813, 0.5085, 0.9896], ["O", 0.6013, 0.3672, 0.6482], ["O", 0.6822, 0.6397, 0.862], ["Y", 0.9144, 0.0243, 0.5328], ["Al", 0.7986, 0.7224, 0.6629], ["Y", 0.4174, 0.7343, 0.5304], ["Y", 0.024, 0.1633, 0.8028], ["O", 0.0361, 0.3707, 0.8037], ["O", 0.171, 0.7096, 0.7108], ["O", 0.7553, 0.3196, 0.526], ["O", 0.742, 0.5917, 0.6862], ["Y", 0.0355, 0.4817, 0.6185], ["Y", 0.1936, 0.9177, 0.602], ["O", 0.962, 0.1925, 0.5589], ["Al", 0.6786, 0.0377, 0.5826], ["O", 0.5425, 0.1783, 0.478], ["O", 0.1903, 0.5347, 0.78], ["Y", 0.5472, 0.5865, 0.9054], ["O", 0.1425, 0.3806, 0.6632], ["O", 0.2478, 0.7863, 0.8714], ["Y", 0.004, 0.5588, 0.8214], ["Al", 0.5275, 0.4892, 0.5418], ["O", 0.0069, 0.579, 0.5507], ["O", 0.4374, 0.2077, 0.6299], ["Y", 0.9417, 0.8657, 0.8085], ["Al", 0.4717, 0.356, 0.8398], ["Al", 0.1166, 0.6444, 0.7533], ["O", 0.156, 0.2068, 0.7528], ["O", 0.2666, 0.0018, 0.7388], ["Al", 0.8972, 0.272, 0.6917], ["O", 0.3515, 0.8804, 0.976], ["O", 0.611, 0.0055, 0.6283], ["O", 0.8973, 0.4196, 0.6723], ["Y", 0.3413, 0.1755, 0.7512], ["O", 0.9293, 0.8853, 0.48], ["Al", 0.7441, 0.3293, 0.8444], ["O", 0.7959, 0.4521, 0.7515], ["Y", 0.9098, 0.9688, 0.9035], ["O", 0.5445, 0.9405, 0.9058], ["O", 0.532, 0.3396, 0.5313], ["O", 0.9993, 0.5496, 0.7401], ["O", 0.631, 0.1173, 0.7781], ["O", 0.1816, 0.1274, 0.976], ["O", 0.4346, 0.9567, 0.4997], ["Al", 0.4081, 0.4906, 0.7626], ["Al", 0.4745, 0.7877, 0.7788], ["O", 0.8074, 0.2402, 0.8039], ["O", 0.0088, 0.1856, 0.6704], ["O", 0.8877, 0.4333, 0.4737], ["O", 0.2578, 0.4339, 0.9447], ["Y", 0.3057, 0.6549, 0.8274], ["Al", 0.3441, 0.1546, 0.8501], ["Al", 0.4243, 0.0629, 0.5387], ["O", 0.5691, 0.7912, 0.565], ["O", 0.3021, 0.0275, 0.8829], ["O", 0.8555, 0.6751, 0.812], ["Y", 0.1555, 0.1552, 0.9075], ["Al", 0.8244, 0.6792, 0.8657], ["O", 0.3854, 0.0634, 0.8071], ["O", 0.1563, 0.5506, 0.8656], ["Y", 0.2246, 0.9433, 0.8212], ["O", 0.3993, 0.5567, 0.5622], ["O", 0.6662, 0.0403, 0.8496], ["O", 0.0789, 0.322, 0.8891], ["O", 0.8025, 0.9617, 0.7802], ["O", 0.5538, 0.4707, 0.7465], ["O", 0.0549, 0.9923, 0.7761], ["Y", 0.8233, 0.242, 0.9451], ["Y", 0.4737, 0.883, 0.6192], ["O", 0.7453, 0.1721, 0.5941], ["Al", 0.7681, 0.0818, 0.812], ["O", 0.34, 0.1818, 0.5216], ["O", 0.469, 0.7092, 0.946], ["O", 0.143, 0.3891, 0.576], ["O", 0.4253, 0.7489, 0.6607], ["Y", 0.3845, 0.8575, 0.9088], ["O", 0.052, 0.8969, 0.8632], ["O", 0.4693, 0.7276, 0.8592], ["Y", 0.5398, 0.6508, 0.7053], ["O", 0.7655, 0.7031, 0.6108], ["O", 0.5216, 0.5695, 0.4946], ["Y", 0.6464, 0.2928, 0.7476], ["Al", 0.8886, 0.3643, 0.7829], ["O", 0.2993, 0.2619, 0.8896], ["Al", 0.8386, 0.2682, 0.5694], ["O", 0.0836, 0.596, 0.4688], ["Y", 0.2035, 0.3736, 0.8402], ["O", 0.4992, 0.1851, 0.8563], ["O", 0.6579, 0.1797, 0.9785], ["O", 0.3273, 0.7863, 0.5853], ["O", 0.3266, 0.3862, 0.7348], ["Al", 0.3274, 0.1101, 0.6332], ["O", 0.8998, 0.0638, 0.8427], ["O", 0.9821, 0.1449, 0.9416], ["O", 0.3551, 0.2798, 0.8132], ["O", 0.436, 0.531, 0.6658], ["O", 0.4895, 0.8457, 0.728], ["Y", 0.6163, 0.1852, 0.6515], ["O", 0.1145, 0.635, 0.9642], ["O", 0.6568, 0.5218, 0.5657], ["Y", 0.0561, 0.4694, 0.9239], ["Y", 0.6627, 0.9088, 0.742], ["O", 0.1611, 0.343, 0.4949], ["O", 0.1444, 0.6382, 0.6297], ["O", 0.0782, 0.7278, 0.7956], ["O", 0.7315, 0.2622, 0.8906], ["Y", 0.1442, 0.2172, 0.5433], ["O", 0.7564, 0.2247, 0.6965], ["O", 0.3273, 0.8143, 0.7909], ["O", 0.8637, 0.4076, 0.5896], ["Al", 0.083, 0.7301, 0.6673], ["O", 0.1854, 0.142, 0.6083], ["Al", 0.4366, 0.2746, 0.4985], ["O", 0.7666, 0.1216, 0.5019], ["Y", 0.6879, 0.5623, 0.7965], ["O", 0.7987, 0.715, 0.5221], ["Y", 0.3138, 0.8471, 0.709], ["O", 0.7666, 0.9276, 0.5644], ["O", 0.6197, 0.72, 0.7711], ["O", 0.9417, 0.6782, 0.672], ["O", 0.1755, 0.1486, 0.8377], ["O", 0.5047, 0.2238, 0.7134], ["O", 0.9936, 0.8363, 0.9475], ["O", 0.3313, 0.9688, 0.6547], ["O", 0.8189, 0.8281, 0.8722], ["O", 0.5707, 0.0981, 0.5509], ["O", 0.4023, 0.4857, 0.8172], ["O", 0.257, 0.1807, 0.6792], ["Al", 0.1401, 0.2344, 0.6503], ["Y", 0.0915, 0.7425, 0.8994], ["Y", 0.4156, 0.3516, 0.6735], ["Y", 0.3333, 0.624, 0.6235], ["O", 0.7261, 0.8226, 0.6906], ["Y", 0.1321, 0.3858, 0.7349], ["O", 0.7664, 0.0395, 0.936], ["O", 0.3597, 0.0167, 0.583], ["O", 0.4555, 0.2606, 0.9539], ["Y", 0.8236, 0.5124, 0.5326], ["Al", 0.3703, 0.3496, 0.9249], ["O", 0.2276, 0.7098, 0.5104], ["Y", 0.628, 0.8434, 0.8584], ["Al", 0.6437, 0.2057, 0.521], ["Y", 0.1112, 0.0517, 0.7146], ["O", 0.1139, 0.8775, 0.6615], ["O", 0.0642, 0.0805, 0.4931], ["Y", 0.1727, 0.5042, 0.5254], ["O", 0.3822, 0.3794, 0.4656], ["O", 0.6787, 0.5437, 0.9443], ["O", 0.0478, 0.8933, 0.5605], ["Y", 0.0264, 0.7484, 0.5231], ["O", 0.4087, 0.6426, 0.7562], ["O", 0.948, 0.6161, 0.8865], ["O", 0.5479, 0.9085, 0.8033], ["O", 0.4615, 0.4207, 0.8902], ["Al", 0.7205, 0.7795, 0.5667], ["Y", 0.5969, 0.1176, 0.9089], ["O", 0.6157, 0.3751, 0.8213], ["Al", 0.5381, 0.0618, 0.8165], ["O", 0.9492, 0.2849, 0.7418], ["Y", 0.7179, 0.4837, 0.6283], ["Al", 0.8706, 0.5279, 0.71], ["O", 0.9039, 0.4035, 0.9586], ["O", 0.8354, 0.4426, 0.8295]]}, "structure_after_r2scan": {"lattice_angstrom": [[11.782, 0.0, 0.0], [0.0, 11.782, 0.0], [0.0, 0.0, 32.833]], "sites_fractional": [["Ga", 0.0131, 0.9942, 0.4497], ["In", 0.2337, 0.2797, 0.4426], ["Ga", 0.981, 0.5041, 0.4397], ["In", 0.2102, 0.7023, 0.4465], ["Ga", 0.4936, 0.0251, 0.4546], ["In", 0.8157, 0.2624, 0.4646], ["Ga", 0.4875, 0.484, 0.4451], ["In", 0.7812, 0.7843, 0.4618], ["As", 0.099, 0.3842, 0.3954], ["As", 0.3708, 0.1303, 0.4053], ["As", 0.1187, 0.8666, 0.4043], ["As", 0.3833, 0.6255, 0.4042], ["As", 0.6315, 0.361, 0.4114], ["As", 0.8964, 0.1278, 0.4066], ["As", 0.6175, 0.8848, 0.4151], ["As", 0.866, 0.6435, 0.4036], ["Ga", 0.9958, 0.2446, 0.3562], ["In", 0.2498, 0.9982, 0.3592], ["Ga", 0.9957, 0.7501, 0.3587], ["In", 0.2525, 0.5031, 0.3567], ["Ga", 0.504, 0.2521, 0.3624], ["In", 0.7502, 0.0029, 0.3628], ["Ga", 0.5043, 0.7559, 0.3616], ["In", 0.742, 0.4954, 0.3613], ["As", 0.1151, 0.125, 0.314], ["As", 0.385, 0.375, 0.314], ["As", 0.1151, 0.625, 0.314], ["As", 0.385, 0.875, 0.314], ["As", 0.6151, 0.125, 0.314], ["As", 0.885, 0.375, 0.314], ["As", 0.6151, 0.625, 0.314], ["As", 0.885, 0.875, 0.314], ["Ga", 0.0, 0.0, 0.2691], ["In", 0.25, 0.25, 0.2691], ["Ga", 0.0, 0.5, 0.2691], ["In", 0.25, 0.75, 0.2691], ["Ga", 0.5, 0.0, 0.2691], ["In", 0.75, 0.25, 0.2691], ["Ga", 0.5, 0.5, 0.2691], ["In", 0.75, 0.75, 0.2691], ["As", 0.1151, 0.375, 0.2243], ["As", 0.385, 0.125, 0.2243], ["As", 0.1151, 0.875, 0.2243], ["As", 0.385, 0.625, 0.2243], ["As", 0.6151, 0.375, 0.2243], ["As", 0.885, 0.125, 0.2243], ["As", 0.6151, 0.875, 0.2243], ["As", 0.885, 0.625, 0.2243], ["Ga", 0.0, 0.25, 0.1794], ["In", 0.25, 0.0, 0.1794], ["Ga", 0.0, 0.75, 0.1794], ["In", 0.25, 0.5, 0.1794], ["Ga", 0.5, 0.25, 0.1794], ["In", 0.75, 0.0, 0.1794], ["Ga", 0.5, 0.75, 0.1794], ["In", 0.75, 0.5, 0.1794], ["As", 0.1151, 0.125, 0.1346], ["As", 0.385, 0.375, 0.1346], ["As", 0.1151, 0.625, 0.1346], ["As", 0.385, 0.875, 0.1346], ["As", 0.6151, 0.125, 0.1346], ["As", 0.885, 0.375, 0.1346], ["As", 0.6151, 0.625, 0.1346], ["As", 0.885, 0.875, 0.1346], ["Ga", 0.0039, 0.9925, 0.0905], ["In", 0.2484, 0.2552, 0.0873], ["Ga", 0.0033, 0.4923, 0.0863], ["In", 0.2507, 0.7467, 0.0904], ["Ga", 0.5028, 0.9982, 0.0904], ["In", 0.7521, 0.2521, 0.0878], ["Ga", 0.5038, 0.4975, 0.089], ["In", 0.7512, 0.7475, 0.0866], ["As", 0.1046, 0.3584, 0.0379], ["As", 0.4038, 0.1346, 0.0478], ["As", 0.118, 0.8713, 0.0451], ["As", 0.3784, 0.6176, 0.0442], ["As", 0.6303, 0.3902, 0.0425], ["As", 0.8888, 0.1092, 0.043], ["As", 0.6023, 0.8672, 0.0414], ["As", 0.8925, 0.6259, 0.0405], ["Ga", 0.0395, 0.156, 0.9926], ["In", 0.2717, 0.9975, 0.0103], ["Ga", 0.0212, 0.7391, 0.9955], ["In", 0.228, 0.5133, 0.9987], ["Ga", 0.53, 0.2495, 0.0012], ["In", 0.7237, 0.0107, 0.0003], ["Ga", 0.4541, 0.7643, 0.998], ["In", 0.7811, 0.4945, 0.9901], ["O", 0.6247, 0.3377, 0.6533], ["O", 0.6735, 0.6183, 0.8634], ["Y", 0.9139, 0.0195, 0.5347], ["Al", 0.7963, 0.7069, 0.6619], ["Y", 0.4135, 0.7303, 0.5269], ["Y", 0.0179, 0.1416, 0.7992], ["O", 0.0261, 0.3509, 0.8048], ["O", 0.1575, 0.7045, 0.7136], ["O", 0.7524, 0.3103, 0.528], ["O", 0.7541, 0.5698, 0.6842], ["Y", 0.032, 0.4677, 0.621], ["Y", 0.1973, 0.9093, 0.6002], ["O", 0.9599, 0.1905, 0.5601], ["Al", 0.678, 0.0262, 0.5815], ["O", 0.5425, 0.1694, 0.4774], ["O", 0.1857, 0.5169, 0.7782], ["Y", 0.5391, 0.5705, 0.9086], ["O", 0.1386, 0.3586, 0.6629], ["O", 0.2396, 0.7396, 0.8839], ["Y", 0.9962, 0.5379, 0.8223], ["Al", 0.5185, 0.4837, 0.5375], ["O", 0.0042, 0.5744, 0.5518], ["O", 0.4385, 0.1991, 0.6348], ["Y", 0.9407, 0.848, 0.8116], ["Al", 0.4599, 0.3697, 0.8349], ["Al", 0.1083, 0.6283, 0.7544], ["O", 0.1561, 0.1917, 0.7525], ["O", 0.2632, 0.9747, 0.7411], ["Al", 0.8968, 0.2419, 0.6943], ["O", 0.3509, 0.8714, 0.9779], ["O", 0.613, 0.9869, 0.6268], ["O", 0.9082, 0.3874, 0.6769], ["Y", 0.3386, 0.1588, 0.7474], ["O", 0.926, 0.8816, 0.4806], ["Al", 0.7326, 0.3096, 0.845], ["O", 0.7867, 0.4246, 0.7528], ["Y", 0.8986, 0.952, 0.9046], ["O", 0.5403, 0.9189, 0.9081], ["O", 0.5277, 0.334, 0.5294], ["O", 0.9898, 0.5345, 0.7393], ["O", 0.6292, 0.0891, 0.7788], ["O", 0.1776, 0.109, 0.974], ["O", 0.4328, 0.9485, 0.4991], ["Al", 0.4021, 0.49, 0.7556], ["Al", 0.4665, 0.7681, 0.7771], ["O", 0.7952, 0.2186, 0.8053], ["O", 0.0092, 0.1583, 0.6724], ["O", 0.8865, 0.4275, 0.4754], ["O", 0.249, 0.4209, 0.9452], ["Y", 0.2955, 0.6333, 0.8349], ["Al", 0.3439, 0.1378, 0.8497], ["Al", 0.4242, 0.0555, 0.538], ["O", 0.5651, 0.7828, 0.5622], ["O", 0.2942, 0.0019, 0.8779], ["O", 0.8451, 0.6531, 0.813], ["Y", 0.1476, 0.1198, 0.9046], ["Al", 0.8164, 0.6567, 0.8666], ["O", 0.3808, 0.0536, 0.8031], ["O", 0.1458, 0.5145, 0.8652], ["Y", 0.2281, 0.9364, 0.8114], ["O", 0.3863, 0.5459, 0.5571], ["O", 0.6676, 0.0136, 0.8511], ["O", 0.0721, 0.2935, 0.893], ["O", 0.8002, 0.9367, 0.7814], ["O", 0.5431, 0.4529, 0.737], ["O", 0.0536, 0.9705, 0.7751], ["Y", 0.8183, 0.2276, 0.9449], ["Y", 0.4742, 0.8687, 0.6178], ["O", 0.748, 0.1559, 0.595], ["Al", 0.7644, 0.0582, 0.8129], ["O", 0.34, 0.1733, 0.5204], ["O", 0.4713, 0.6962, 0.9495], ["O", 0.1382, 0.3839, 0.5762], ["O", 0.4248, 0.7328, 0.6594], ["Y", 0.3766, 0.8381, 0.9101], ["O", 0.0483, 0.8834, 0.867], ["O", 0.4619, 0.709, 0.8652], ["Y", 0.5527, 0.6478, 0.7022], ["O", 0.7503, 0.6924, 0.6106], ["O", 0.5128, 0.5681, 0.4918], ["Y", 0.6471, 0.2673, 0.7489], ["Al", 0.8805, 0.3402, 0.7851], ["O", 0.2929, 0.2334, 0.892], ["Al", 0.8342, 0.2624, 0.5723], ["O", 0.0819, 0.591, 0.4698], ["Y", 0.1865, 0.3395, 0.8421], ["O", 0.4943, 0.142, 0.8578], ["O", 0.6545, 0.1709, 0.9801], ["O", 0.3273, 0.7733, 0.5846], ["O", 0.3234, 0.3802, 0.7294], ["Al", 0.3305, 0.0979, 0.6343], ["O", 0.8988, 0.0428, 0.8416], ["O", 0.9737, 0.1203, 0.9412], ["O", 0.3553, 0.2746, 0.816], ["O", 0.4908, 0.5224, 0.649], ["O", 0.4845, 0.8409, 0.7291], ["Y", 0.6201, 0.1588, 0.6545], ["O", 0.1046, 0.6224, 0.9671], ["O", 0.6463, 0.5173, 0.5617], ["Y", 0.0547, 0.4478, 0.9244], ["Y", 0.6574, 0.8927, 0.7443], ["O", 0.1635, 0.339, 0.496], ["O", 0.1527, 0.6204, 0.6333], ["O", 0.0717, 0.7059, 0.7989], ["O", 0.7226, 0.2426, 0.8912], ["Y", 0.1422, 0.2133, 0.544], ["O", 0.7582, 0.1873, 0.7003], ["O", 0.325, 0.7839, 0.7961], ["O", 0.8533, 0.4038, 0.5922], ["Al", 0.085, 0.7218, 0.6665], ["O", 0.1886, 0.1317, 0.6079], ["Al", 0.4355, 0.2662, 0.4964], ["O", 0.7671, 0.1141, 0.5013], ["Y", 0.681, 0.5448, 0.7979], ["O", 0.7974, 0.7064, 0.5219], ["Y", 0.3137, 0.8235, 0.706], ["O", 0.7651, 0.9164, 0.5629], ["O", 0.6067, 0.6975, 0.7714], ["O", 0.9421, 0.691, 0.6656], ["O", 0.1707, 0.1374, 0.8353], ["O", 0.5059, 0.2038, 0.715], ["O", 0.9814, 0.8255, 0.951], ["O", 0.3381, 0.9542, 0.6541], ["O", 0.8145, 0.8053, 0.8741], ["O", 0.5707, 0.0904, 0.5505], ["O", 0.4188, 0.4964, 0.8094], ["O", 0.2491, 0.1484, 0.6808], ["Al", 0.1385, 0.2132, 0.6516], ["Y", 0.0734, 0.7276, 0.9031], ["Y", 0.448, 0.3523, 0.6758], ["Y", 0.3405, 0.6104, 0.62], ["O", 0.7027, 0.7882, 0.6916], ["Y", 0.1288, 0.3699, 0.7338], ["O", 0.7596, 0.0236, 0.9389], ["O", 0.3629, 0.0078, 0.5828], ["O", 0.4554, 0.2639, 0.9538], ["Y", 0.8215, 0.5051, 0.5346], ["Al", 0.3583, 0.3349, 0.9236], ["O", 0.2241, 0.7103, 0.51], ["Y", 0.6205, 0.8213, 0.8607], ["Al", 0.6433, 0.1968, 0.52], ["Y", 0.1111, 0.0244, 0.7119], ["O", 0.1252, 0.8679, 0.6609], ["O", 0.0591, 0.0779, 0.4936], ["Y", 0.1728, 0.5, 0.5269], ["O", 0.3824, 0.3712, 0.4632], ["O", 0.673, 0.5164, 0.9449], ["O", 0.048, 0.8869, 0.5605], ["Y", 0.0214, 0.7416, 0.5231], ["O", 0.4005, 0.6372, 0.7421], ["O", 0.94, 0.594, 0.8874], ["O", 0.5393, 0.8858, 0.8052], ["O", 0.4354, 0.4163, 0.8862], ["Al", 0.7159, 0.7697, 0.5655], ["Y", 0.594, 0.0938, 0.9097], ["O", 0.6063, 0.3585, 0.8206], ["Al", 0.5332, 0.0387, 0.8177], ["O", 0.9425, 0.2557, 0.7452], ["Y", 0.6818, 0.4845, 0.626], ["Al", 0.8626, 0.4923, 0.7116], ["O", 0.9008, 0.3863, 0.9604], ["O", 0.8259, 0.4212, 0.8305]]}, "definitions": "The barrier for holes is the channel's valence edge less the insulator's, and that for electrons is the insulator's conduction edge less the channel's. By our own rule, the glass's valence edge passes over one filled level for every 20 anions, which in oxides usually puts it 0.2 to 0.7 eV under the highest, and with nitrogen can put it further. Its conduction edge passes over up to as many empty levels that are spread over fewer than ten atoms.", "run_times": ["r²SCAN and HSE06 on the channel's crystal in our DFT code (8 atoms): 279 s on 16 vCPUs (AMD EPYC).", "melt, quench and vibrations of the glass with PET-MAD, 6 runs (105 atoms): 1,989 to 2,184 s each on 4 vCPUs (AMD EPYC).", "r²SCAN relaxation of the glass in our DFT code, 6 runs (105 atoms): 94 to 702 s each on 16 vCPUs (AMD EPYC, Intel Xeon).", "levels of the glass in our DFT code, once with HSE06 and twice with dielectric-dependent PBE0, 6 runs (105 atoms): 182 to 399 s each on 16 vCPUs (AMD EPYC, Intel Xeon).", "melt and quench of the insulator on the channel with PET-MAD, 10 runs (250 atoms): 580 to 1,477 s each on 16 vCPUs (AMD EPYC, Intel Xeon).", "r²SCAN relaxation of the stack in our DFT code, 10 runs (250 atoms): 244 to 751 s each on 16 vCPUs (AMD EPYC, Intel Xeon)."]}